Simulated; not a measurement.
{"formula": "Cu6AuAl", "space_group": "P-6m2", "property": "Bader charges", "method": {"name": "r²SCAN, with Bader's analysis of the density", "program": "our DFT code", "known_error": "In our tests on over 100 crystals, our DFT code's and VASP's mean charges of an element differed by 0.01 e in the median, and by about 0.3 e at most, in perchlorates, where our DFT code's match a calculation with all the electrons."}, "notes": ["A Bader charge is not an oxidation state: in a salt it's usually smaller, and in an alloy it also counts how the atoms share the space.", "Our own script averages the atoms' charges, and gives any maximum of the density on a bond between two like atoms of a non-metal or metalloid to those atoms.", "Electrons between the atoms, as in an electride, count as an atom's unless the density has a maximum there.", "The values leave out spin–orbit coupling."], "structure": {"cell": {"a": 5.24, "c": 4.244}, "sites": [["Cu", "3j", 0.5005, 0.4995, 0], ["Cu", "3k", 0.8265, 0.1735, 0.5], ["Au", "1a", 0, 0, 0], ["Al", "1d", "1/3", "2/3", 0.5]], "relaxed_in": "r²SCAN", "starting_structure": "a calculated one from the Alexandria database"}, "values": {"mean_charges_e": {"Cu": -0.13, "Au": -0.58, "Al": 1.35}, "mean_basin_volumes_Å3": {"Cu": 12.4, "Au": 17.8, "Al": 8.7}}, "ground_state": {"method": "r²SCAN", "program": "our DFT code", "energy_above_hull_meV_per_atom": 25, "magnetic_order": "none"}, "run_times": {"this_property": ["Our DFT code, r²SCAN single point with Bader charges (8 atoms, 1,200 k-points): 24 s on 4 vCPUs (AMD EPYC)."]}}